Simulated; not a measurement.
{"formula": "InSbS", "space_group": "C2/m", "property": "point defect", "of": {"defect": "N on S's site"}, "method": {"name": "r²SCAN+rVV10 supercell at one k-point, searched from several starting structures in PBEsol, corrected for its size, and set against HSE06's band edges", "program": "VASP 6.6.1, with our DFT code for the band edges and the permittivity, and pydefect 0.10.1 for the correction", "known_error": "Twenty-four acceptors' levels were 0.26 eV from measured ones on average, and mostly too deep; formation energies were 0.5 eV off for Schottky and Frenkel pairs, nearly all in halides, and a like calculation of neutral oxygen vacancies was 0.8 eV off."}, "notes": ["Charges from +3 to −1 were calculated, in a supercell of 48 atoms whose images lie 11.2 Å apart. There, at one mean-value k-point, away from Γ, VASP relaxed 17 defect structures with PBEsol, and then, with r²SCAN+rVV10, the best at each charge that the defect held. A relaxation stops, often at its first step in the second functional, once it is predicted to gain under 4 meV more in the first or 8 meV in the second, and that gain is counted. One that runs out of steps may have up to 50 meV left. The size correction (after Kumagai and Oba) uses a static permittivity of 7.8 to 12.8 by axis.", "N₂ is taken as no richer than at 1000 K and 1 bar, and all else is at 0 K.", "Only the nearest neighbours are listed, so longer bonds may be left out.", "The remaining notes are on the crystal's structure and ground state.", "Without spin–orbit coupling, a narrow gap in r²SCAN+rVV10 of a compound of Sb, Te, Hg or Tl can be too wide as well as too narrow."], "caution": "Some of these results are doubtful; see the notes after them.", "structure": {"cell": {"a": 12.235, "b": 3.984, "c": 7.87, "beta": 112.81}, "sites": [["In", "4i", 0.176, 0, 0.1063], ["Sb", "4i", 0.1584, 0, 0.448], ["S", "4i", 0.3891, 0, 0.1122]], "relaxed_in": "r²SCAN+rVV10", "starting_structure": "a calculated one from the Alexandria database"}, "values": {"host_band_gap_eV": 1.41, "stable_charges": [0, -1], "transition_levels": [{"charges": "0/-1", "above_valence_band_eV": 0.07, "below_conduction_band_eV": 1.34, "kind": "shallow acceptor"}], "formation_energy_with_fermi_level_at_valence_band_top_eV": {"+1": 3.68, "0": 3.2, "-1": 3.27}, "formation_energy_with_fermi_level_in_mid_gap_eV": 2.57, "growth_for_these_energies": {"favours_the_defect": "most", "chemical_potentials_from_elements_at_0_K_eV": {"N": -1.03, "S": -1.02}, "in_equilibrium_with": ["the phases into which the crystal would decompose, in its place", "N₂ gas at 1000 K and 1 bar", "elemental Sb", "solid In₂S₃ from the Materials Project", "solid InSb from the Materials Project"]}}, "ground_state": {"method": "r²SCAN+rVV10", "program": "our DFT code", "energy_above_hull_meV_per_atom": 57, "magnetic_order": "none"}, "notes_on_the_results": {"notes": ["Aligned by the mean electrostatic potential, HSE06's valence-band top lies 0.14 eV below r²SCAN+rVV10's, and its conduction-band bottom 0.17 eV above r²SCAN+rVV10's, whose gap is 1.09 eV with the supercell's settings. These values leave out spin–orbit coupling, which narrows the ground state's gap by 0.06 eV. Unless it is said below, a deep level stays put while those edges move, so its depth changes by that edge's shift.", "The level (0/−1) is shallow: no deeper state of its hole was found by a search that began in PBEsol, and a hydrogen-like model with a calculated band mass of 0.61 free-electron masses binds it by roughly 0.07 eV. No positive state was found to be stable in the gap (though the crossing (+1/−1) lies only 0.20 eV inside the valence band).", "At a charge of −1, it has 3 In at 2.13 to 2.16 Å, where S had 3 In at 2.55 to 2.59 Å, and lies 0.4 Å off the site.", "At a charge of +1 it or the atoms near it can rearrange, but the best such structure that was found misses being stable by 0.48 eV where it comes nearest: it has 1 S at 1.74 Å and 2 In at 2.20 Å, where S had 3 In at 2.55 to 2.59 Å (of which 1 In is now 4.05 Å away), and lies 1.1 Å off the site, and one S atom has moved 1.0 Å towards the defect's site.", "These energies put the crystal 42 meV per atom above its competing phases of other formulas, so it is taken as level with them, which narrows the chemical potentials' range or fixes them.", "At a charge of +3 at least one starting structure didn't settle, or rearranged the whole cell, and is left out.", "With the Fermi level at the valence-band top, the formation energy is 4.61 eV at a charge of +3 and 3.84 eV at +2. By these runs those charges are never stable, and in a larger cell the defect may not keep them.", "The remaining notes are on the crystal's structure and ground state.", "The crystal lies 57 meV per atom above another structure of this formula, one from our own calculations in space group Pnma."]}, "run_times": {"this_property": ["Our DFT code, r²SCAN single point, 2 runs (6 atoms): 3 s (60 k-points) and 10 s (240 k-points) on 4 vCPUs.", "Our DFT code, r²SCAN single point with band energies (6 atoms, 60 k-points, bands at 114 k-points): 4 s on 16 vCPUs (AMD EPYC).", "Our DFT code, r²SCAN single point with band energies, 4 runs (6 atoms): from 3 s (60 k-points, bands at 11 k-points) to 12 s (108 k-points, bands at 4 k-points) on 4 vCPUs, summing to 24 s.", "Our DFT code, HSE06 single point with band energies (6 atoms, 108 k-points, bands at 5 k-points): 82 s on 16 vCPUs (AMD EPYC).", "Our DFT code, r²SCAN DFPT Γ-point phonons, permittivity and Born charges with their ground state (6 atoms, 108 k-points, further k-points of its own for the field's response): 32 s on 16 vCPUs (AMD EPYC).", "pydefect, finite-size charge corrections, 19 runs: 2 to 4 s each on 4 vCPUs, summing to 46 s.", "Its runs, timed or not, include those on the perfect crystal, and any on an element, but not those behind its hull of competing phases."]}}